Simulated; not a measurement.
{"formula": "Mg2WPt9", "space_group": "P4/mmm", "property": "plasma frequency and Fermi velocity", "method": {"name": "r²SCAN", "program": "The DFT code and BoltzTraP2 26.3.1", "known_error": "In our tests on 28 metals, its plasma frequencies missed the measured ones by 13% in the median and were mostly too high, most of all in the magnets Fe and FeSn, at 1.7 and 2.6 times the measured."}, "notes": ["BoltzTraP2 interpolated the bands from 728 irreducible k-points. The sums over the Fermi surface are at 300 K, without spin–orbit coupling. The plasma frequency is Drude's, unscreened. All electrons are taken to have one mean free path λ, which isn't calculated. Correlations that make electrons heavier are left out."], "structure": {"cell": {"a": 3.934, "c": 11.779}, "sites": [["Mg", "2g", 0, 0, 0.3386], ["W", "1a", 0, 0, 0], ["Pt", "1c", 0.5, 0.5, 0], ["Pt", "2e", 0, 0.5, 0.5], ["Pt", "2h", 0.5, 0.5, 0.3325], ["Pt", "4i", 0, 0.5, 0.1619]], "relaxed_in": "r²SCAN", "starting_structure": "a calculated one from the Alexandria database"}, "values": {"plasma_frequency_eV": 3.36, "rms_fermi_velocity_1e5_m_per_s": 3.34, "resistivity_times_mean_free_path_1e-16_ohm_m2": 16.4, "lowest_plasma_frequency_eV": 2.36, "highest_plasma_frequency_eV": 3.76, "resistivity_times_mean_free_path_along_best_axis_1e-16_ohm_m2": 13.4, "resistivity_times_mean_free_path_along_worst_axis_1e-16_ohm_m2": 30.0}, "ground_state": {"method": "r²SCAN", "program": "dft", "energy_above_hull_meV_per_atom": 0, "magnetic_order": "none"}, "notes_on_the_results": {"notes": ["The plasma frequency is 3.76 eV in the ab plane and 2.36 along c, with a root mean square of 3.36. On their own k-mesh, these sums have 0.59 states per eV and atom at the Fermi level.", "The resistivity times λ is 13.4 × 10⁻¹⁶ Ω m² in the ab plane and 30.0 along c, with a harmonic mean of 16.4."]}, "run_times": {"this_property": ["r²SCAN single point with band energies (12 atoms, 256 k-points, bands at 56 k-points): 21 s on 4 vCPUs (AMD EPYC).", "r²SCAN single point with band energies, 6 runs (12 atoms, 256 k-points): from 11 s (bands at 126 k-points) to 23 s (bands at 320 k-points) on 16 vCPUs (AMD EPYC), summing to 1.9 min.", "BoltzTraP2, band interpolation and Boltzmann transport, 4 runs (12 atoms, 9 bands): from 4 s (56 irreducible k-points) to 10 s (728 irreducible k-points) on 4 vCPUs (AMD EPYC), summing to 24 s.", "Together these used 34 vCPU-minutes."]}}